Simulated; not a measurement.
{"property": "adsorption energy", "adsorbate": "pyridine", "adsorbate_name": "pyridine", "adsorbate_formula": "C5H5N", "surface": "bare W(110)", "series": ["Adsorption of aromatic rings on bare W(110), changing the ring", "Adsorption of pyridine on the close-packed faces of bare metals, changing the metal", "Adsorption of pyridine on the metals, nitrides and oxides that meet in selective deposition, changing the surface"], "definition": "The energy of the slab with one adsorbate, less those of the relaxed clean slab and the free adsorbate, so that a negative one means binding. It has no zero-point, thermal or spin–orbit term.", "method": "Plane-wave PAW DFT, with a dipole correction and Gaussian smearing of 0.2 eV, extrapolated to none. r²SCAN+rVV10 relaxed the slabs at a cutoff of 570 eV with a Γ-centred 3×3 mesh. rev-vdW-DF2 and vdW-DF2 each relaxed the lowest structure and its references again, with no search of its own (so a looser form may be lower in it) and with the slab scaled to its own lattice, at 510 eV (570 for vdW-DF2). The free adsorbate is in a box, at Γ with 0.01 eV of smearing, relaxed from a conformer that the learned potential OrbMol chose. The DFT code's cutoffs are the middle of a smooth edge, and its single points have its search for lower electronic states. The slab's runs have no spin.", "slab": "The slab was cut from the bulk crystal, with 4 atomic layers. The lowest 2 are held at the bulk's places. Its cell has 64 W, and one adsorbate on one side, which is 0.88 per nm².", "search": "The learned potential PET-MAD with D3 and another learned potential proposed poses from 240 starts and 88 further moves. DFT took a few steps in 10 trials, and went on to relax 2. The search was for the whole molecule, and didn't look for its reactions, whose products may lie much lower. Starts were put in contact, so a barrier may lie between the gas and a structure here.", "known_errors": "Against 16 measured energies of NH₃ and small organic molecules on Cu, Ag, Au and Pt, r²SCAN+rVV10 failed our check. It missed them by 0.22 eV on average (31% of their mean), always binding too strongly, and changes between like cases by 0.22 eV (42%). The other methods' errors in the energies were 11% in rev-vdW-DF2, 34% in vdW-DF2 and 55% in RPBE (4 cases). Against the RPA on its own structures, on Cu, Ru, Mo and TiN, r²SCAN+rVV10 bound molecules more strongly by 0.42 eV on average (44%, in 38 cases), and atoms and radicals by 0.45 eV (12%, in 17). rev-vdW-DF2 did so by 21% and 13%. In 70 random cases, two searches that were at least as thorough as this one differed by over 0.05 eV in five (by up to 1.2 eV, or about 50%), and in a sixth only one of them found a minimum with the molecule whole. So a lower structure is missed in a few per cent or more. In 25 cases, 1.3 to 2 times the area moved the energy by 0.02 eV on average (1%), and 0.19 at most. On ten metallic faces two more held layers moved CO's and O's energies by 0.06 eV on average (2%), and by 0.13 at most.", "adsorption_energy_eV": {"r²SCAN+rVV10": -3.34, "rev-vdW-DF2": -2.92, "vdW-DF2": -1.1}, "agreement": "The 3 functionals agree on the sign. They span 2.24 eV, or 67% of r²SCAN+rVV10's value.", "log10_of_the_desorption_rate_per_s": {"about": "Only an estimate, which takes the binding energy for the barrier. Its prefactor of 1e16 per second is assumed, and could be off by two or three powers of ten. Each 0.1 eV of error in the energy is about another, and r²SCAN+rVV10 mostly binds too strongly, so the true rate is probably higher, and may lie outside the range. A reaction may come first.", "150 °C": {"r²SCAN+rVV10": -24, "range_over_the_functionals": [-24, 3]}, "300 °C": {"r²SCAN+rVV10": -13, "range_over_the_functionals": [-13, 6]}}, "in_r²SCAN+rVV10": {"geometry": {"about": "A bond here is a distance within 0.4 Å of the sum of two covalent radii, or 0.3 Å with H.", "binding": "Its N is bonded to 1 W of the surface; 3 of its C are each bonded to 1 W of the surface; 1 of its C is bonded to 2 W of the surface; 1 of its H is bonded to 1 W of the surface.", "bonds_to_the_surface": {"adsorbate N (which had bonds to 2 C) to surface W": {"ang": [2.08], "bond_index_ICOBI": [0.53]}, "adsorbate C (which had bonds to 2 C and 1 H) to surface W": {"ang": [2.19, 2.19, 2.51], "bond_index_ICOBI": [0.49, 0.46, 0.23]}, "adsorbate C (which had bonds to 1 C, 1 H and 1 N) to surface W": {"ang": [2.42, 2.55], "bond_index_ICOBI": [0.28, 0.19]}, "adsorbate H (which had bonds to 1 C) to surface W": {"ang": [2.22], "bond_index_ICOBI": [0.04]}}, "height_of_its_lowest_C_over_the_outermost_W_ang": 1.9, "its_most_changed_bonds_free_and_adsorbed_ang": {"C–N": [[1.334, 1.415], [1.334, 1.381]], "C–C": [[1.388, 1.459], [1.389, 1.459], [1.389, 1.449], [1.388, 1.436]], "C–H": [[1.086, 1.117], [1.083, 1.089], [1.086, 1.09], [1.083, 1.081]]}, "largest_move_in_the_slab_but_for_H_ang": {"W": 0.15}, "shortest_distance_to_its_periodic_images_ang": 6.69}, "parts_of_the_energy_eV": {"straining_the_slab": 0.31, "straining_the_adsorbate": 1.78, "joining_the_two_in_those_shapes": -5.43}, "rVV10's_term_within_the_whole_eV": -0.67, "bader_charges_e": {"net_on_the_adsorbate's_atoms": -1.25, "at_its_closest_bonds_before_and_after": {"adsorbate N (which had bonds to 2 C)": [-1.24, -1.17], "adsorbate C (which had bonds to 2 C and 1 H)": [-0.02, -0.23], "adsorbate C (which had bonds to 1 C, 1 H and 1 N)": [0.58, 0.06], "adsorbate H (which had bonds to 1 C)": [0.03, 0.03]}}, "dipole_of_the_free_adsorbate_debye": 2.27, "work_function_clean_and_covered_eV": [4.99, 4.29], "d_band_centre_of_the_clean_site_from_the_fermi_level_eV": {"W": 0.0}, "other_relaxed_structures": [{"binding": "5 of its C are each bonded to 1 W of the surface; its N is bonded to 2 W of the surface.", "closest_bonds": ["adsorbate C (which had bonds to 1 C, 1 H and 1 N) to surface W, 2.18 Å", "adsorbate C (which had bonds to 1 C, 1 H and 1 N) to surface W, 2.18 Å"], "energy_from_the_same_zero_eV": -3.28}], "structure": {"about": "In Å, from the slab's nearest atom, with z along the outward normal.", "cell_ang": [[10.951, 0.0, 0.0], [-3.65, 10.325, 0.0], [0.0, 0.0, 28.0]], "adsorbate": ["C 2.71 1.60 2.11", "C 1.54 2.43 2.15", "C 0.29 1.77 1.80", "N 0.10 0.38 2.04", "C 1.24 -0.40 2.09", "C 2.58 0.15 2.20", "H 3.64 2.02 2.48", "H 1.53 3.36 2.70", "H -0.63 2.34 2.08", "H 1.08 -1.41 2.44", "H 3.32 -0.40 2.77"], "nearest_atoms_of_the_slab": ["W 0.00 0.00 0.00", "W 2.81 -0.01 0.03", "W 1.85 2.61 -0.02", "W -0.92 2.63 -0.10", "W 0.94 -2.57 -0.12", "W 4.60 2.59 -0.12", "W 0.93 5.19 -0.12", "W -2.73 0.01 -0.12", "W 3.68 -2.59 -0.12", "W 5.52 0.01 -0.12", "W -3.62 2.60 -0.11", "W -1.79 5.17 -0.11"]}}, "as_the_other_functionals_relaxed_it": {"rev-vdW-DF2": {"lattice_longer_by_percent": 0.3, "binding": "Its N is bonded to 1 W of the surface; 3 of its C are each bonded to 1 W of the surface; 1 of its C is bonded to 2 W of the surface.", "bond_from_its_N_to_W_ang": 2.09}, "vdW-DF2": {"lattice_longer_by_percent": 2.7, "binding": "Its N is bonded to 1 W of the surface; 3 of its C are each bonded to 1 W of the surface; 1 of its C is bonded to 2 W of the surface.", "bond_from_its_N_to_W_ang": 2.17}}, "orbital_levels_from_the_vacuum_eV": {"about": "An empty level within 1.2 eV of the vacuum is left out.", "r²SCAN+rVV10": {"free_adsorbate": {"highest_filled": -6.22, "lowest_empty": -1.66}}}, "runs_below": "They are those on the slab with its adsorbate, and any that ran out of memory. The references' had like inputs, and are left out with their warnings. The first steps were stopped after six on purpose, which the DFT code can call a failure.", "run_times": ["relaxations with a learned potential, and not DFT, 2 runs (75 atoms): 4 to 28 s each on one shared H100.", "anneals by molecular dynamics, and relaxations with a learned potential, and not DFT (75 atoms): 41 s on one shared H100.", "search for poses with the learned potential PET-MAD-S 1.6.0 and D3 (75 atoms): 657 s on 16 vCPUs (Intel Xeon).", "r²SCAN+rVV10 first steps from several poses in the DFT code, 3 runs (75 atoms): 556 to 1,164 s each on 8 vCPUs (AMD EPYC).", "r²SCAN+rVV10 relaxation, 2 runs (75 atoms): 146 to 410 s each on 8 vCPUs (AMD EPYC).", "run in the DFT code that needed more memory, 2 runs: 329 to 479 s each on 8 vCPUs (AMD EPYC).", "r²SCAN+rVV10 single point (75 atoms): 290 s on 16 vCPUs (AMD EPYC).", "r²SCAN+rVV10 single point (75 atoms): 456 s on 8 vCPUs (AMD EPYC).", "rev-vdW-DF2 relaxation (75 atoms): 365 s on 8 vCPUs (AMD EPYC).", "rev-vdW-DF2 single point (75 atoms): 82 s on 8 vCPUs (AMD EPYC).", "vdW-DF2 relaxation (75 atoms): 416 s on 8 vCPUs (AMD EPYC).", "vdW-DF2 single point (75 atoms): 54 s on 16 vCPUs (AMD EPYC)."]}